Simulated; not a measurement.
{"formula": "Ni3Si", "space_group": "Pm-3m", "property": "the elastic constants, and the bulk, shear and Young's moduli", "method": {"name": "small strains, starting from the crystal as relaxed in vdW-DF2", "program": "VASP 6.6.1", "run_in": "vdW-DF2", "as_run": ["VASP strained the relaxed crystal, in vdW-DF2."], "in_general": "The cell is strained slightly along each independent direction, its atoms are relaxed, and the elastic constants are read from the stresses, in the ground state's own method and magnetic order. The moduli are Hill's means for a dense polycrystal at 0 K. They say how a perfect crystal gives at first, and nothing of when it yields or breaks. Our DFT code, VASP or ABINIT gives the forces and stresses, and our own scripts fit the constants to them. Outside our DFT code they also relax the atoms, and they correct VASP's stress for its cutoff."}, "notes": ["VASP strained the relaxed crystal, in vdW-DF2."], "values": {"bulk_modulus_in_GPa": 168, "shear_modulus_in_GPa": 76, "Young's_modulus_in_GPa": 198}, "structure": {"cell": {"a": 3.592}, "sites": [["Ni", "3c", 0, 0.5, 0.5], ["Si", "1a", 0, 0, 0]], "relaxed_in": "vdW-DF2", "starting_structure": "a calculated one from the Materials Project"}, "notes_on_the_results": {"notes": ["Elastic constants in GPa (atoms relaxed under strains of about 2%): C₁₁ = 242, C₁₂ = 131, C₄₄ = 93.7.", "A polycrystal, by Hill's mean: bulk modulus 168 GPa, shear modulus 76.1 GPa, Young's modulus 198 GPa, Poisson's ratio 0.30."]}, "run_times": {"this_calculation": ["The learned potential PET-OMat, finite-difference Hessian to precondition DFT's relaxation, 2 runs (4 atoms): 1 s each on 4 vCPUs (AMD EPYC).", "VASP, vdW-DF2 relaxation in a fixed cell for the elastic constants, 2 runs (4 atoms, 21×21×21 k-mesh, 1 step): 3.3 to 4.5 min each on 16 vCPUs (AMD EPYC).", "Together these used 2.1 vCPU-hours."]}}